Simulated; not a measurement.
{"formula": "WMnCo", "space_group": "Imma", "property": "relaxed structure and formation energy", "method": {"name": "r²SCAN", "program": "dft", "known_error": "On magnetic metals in our tests, it missed measured formation enthalpies by 0.08 eV per atom and volumes by 2% on average. Its competing phases and elements may have used any of our builds. Put on one zero, their energies agreed within 0.13 meV per atom in nine of ten, but about one magnetic run in fifty ended in another state."}, "notes": ["The values with spin–orbit coupling rest on a further run, with no atom moved and the spins started along c. All the others leave it out.", "The hull is built from a list of measured and predicted phases of these elements, in the same method. Most of those were relaxed by a learned potential and then loosely by DFT, which in a few left the potential's cell as it was.", "In our tests the cohesive energies of 22 transition metals missed by 0.4 eV per atom on average, and a compound carries its elements' errors in proportion.", "The states at the Fermi level are averaged over about 0.1 eV.", "The formation energy is relative to bcc W, antiferromagnetic δ-Mn (lower in r²SCAN than its usual form) and ferromagnetic fcc Co (lower in r²SCAN than its usual form).", "Our list of phases has no other structure of this formula, so none was compared.", "r²SCAN puts the magnetic metals Cr, Fe and Co too low in energy beside many of their compounds, so one that has been made can seem unstable, most of all where that element is among its competing phases. In our tests, the formation energies of CoSb, Co₂P, Zr₂Co, HfCo₂, FeGe, FeSi and Cr₃Si lay about 0.1 to 0.2 eV per atom above measured ones, but those of Pt's alloys with Cr or Fe (CrPt₃, FePt, FePt₃ and Fe₃Pt) lay about as far below.", "r²SCAN can give a metal moments that are too large, or that the real one lacks, and can choose the wrong order."], "values": {"formation_energy_eV_per_atom": 0.062, "energy_above_hull_meV_per_atom": 188, "cohesive_energy_eV_per_atom": 5.25, "band_gap_eV": 0.0, "states_at_fermi_level_per_eV_per_atom": 0.57, "unenhanced_sommerfeld_coefficient_mJ_per_K2_per_mol_of_atoms": 1.34, "density_g_per_cm3": 13.22, "volume_Å3_per_atom": 12.47, "magnetic_order": "antiferromagnetic", "kind_of_order_is_decided_in_this_method": true, "net_moment_μB_per_formula_unit": 0.0, "formation_energy_with_spin_orbit_eV_per_atom": 0.071, "band_gap_with_spin_orbit_eV": 0.0, "states_at_fermi_level_with_spin_orbit_per_eV_per_atom": 0.56, "dimensions_of_bonding": 3, "is_polar": false, "nearest_neighbours_Å": {"Mn–Mn": 2.34, "Mn–Co": 2.36, "W–Co": 2.76}, "neighbours": {"W": "6 Co at 2.76 Å, 6 Mn (2 at 2.78 and 4 at 2.79 Å) and 4 W (2 at 2.85 and 2 at 2.94 Å)", "Mn": "2 Mn at 2.34 Å, 4 Co at 2.36 Å and 6 W (2 at 2.78 and 4 at 2.79 Å) [icosahedron]", "Co": "4 Mn at 2.36 Å, 2 Co at 2.40 Å and 6 W at 2.76 Å [icosahedron]"}, "lowest_mixture_of_other_formulas": [{"formula": "MnCo2", "space_group": "Cmmm", "share_of_atoms": 0.333, "formation_energy_eV_per_atom": -0.151, "structure_is_from": "our own calculations"}, {"formula": "Mn2Co", "space_group": "I4/mmm", "share_of_atoms": 0.333, "formation_energy_eV_per_atom": -0.227, "structure_is_from": "our own calculations"}, {"formula": "W", "share_of_atoms": 0.333}], "energy_above_that_mixture_meV_per_atom": 188}, "structure": {"cell": {"a": 4.673, "b": 4.79, "c": 6.683}, "sites": [["W", "4e", 0, 0.25, 0.6281], ["Mn", "4c", 0.25, 0.25, 0.25], ["Co", "4a", 0, 0, 0]], "relaxed_in": "r²SCAN", "before_relaxation": {"source": "a calculated one from the Alexandria database", "space_group": "Ima2", "cell": {"a": 4.593, "b": 6.805, "c": 4.715}, "sites": [["W", "4b", 0.25, 0.1249, 0], ["Mn", "4a", 0, 0, 0.4722], ["Co", "4b", 0.25, 0.724, 0.2682]]}}, "notes_on_the_results": {"notes": ["DFT reaches this structure both by itself and after a learned potential has taken the relaxation's first steps. No distortion of lower symmetry was looked for, except any that an order of spins or orbitals brings, so the crystal may be unstable against one.", "The crystal's relaxation began in space group Ima2 with 6 atoms in the primitive cell, and ended within 0.03 Å of the higher symmetry of space group Imma."]}, "run_times": {"relaxation_and_ground_state": ["The learned potential PET-OMat, first guess at the structure, which DFT may not use (6 atoms): 10 s on 4 vCPUs (AMD EPYC).", "r²SCAN single point, 18 runs: from 8 s (6 atoms, 432 k-points, light settings) to 55 s (12 atoms, 216 k-points, spin-polarised, light settings) on 4 vCPUs (AMD EPYC), summing to 6.6 min.", "r²SCAN single point, 6 runs (spin-polarised): from 12 s (12 atoms, 216 k-points, light settings) to 19 s (6 atoms, 1,152 k-points) on 16 vCPUs (AMD EPYC), summing to 94 s.", "r²SCAN relaxation, 5 runs (spin-polarised): from 18 s (6 atoms, 8×8×8 k-mesh, 4 steps) to 54 s (12 atoms, 240 k-points, 8 steps) on 16 vCPUs (AMD EPYC), summing to 2.4 min.", "r²SCAN relaxation, 3 runs (6 atoms): from 15 s (8×8×8 k-mesh, 2 steps) to 31 s (8×8×8 k-mesh, 10 steps) on 4 vCPUs (AMD EPYC), summing to 73 s.", "r²SCAN single point with band energies (6 atoms, 1,152 k-points, bands at 744 k-points, spin-polarised): 24 s on 16 vCPUs (AMD EPYC).", "r²SCAN single point with density of states (6 atoms, 6×6×6 k-mesh, 12×12×12 k-mesh for the density of states, spin-polarised): 11 s on 16 vCPUs (AMD EPYC).", "r²SCAN+SOC single point with density of states (6 atoms, 6×6×6 k-mesh, 12×12×12 k-mesh for the density of states): 24 s on 16 vCPUs (AMD EPYC).", "Together these used 1.9 vCPU-hours."]}}